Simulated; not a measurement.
{"formula": "Pd2ZrAl", "space_group": "Fm-3m", "property": "relaxed structure and ground state", "method": {"name": "r²SCAN+rVV10", "program": "dft", "in_general": "The crystal is relaxed with density functional theory in a plane-wave PAW code, using r²SCAN+rVV10, with spin. That is r²SCAN, a meta-GGA functional, with the nonlocal rVV10 term for dispersion forces. DFT starts from a learned potential's guess (PET-MAD or PET-OMat) where that lies near the starting structure, and from the starting structure too where the guess goes far. A few collinear magnetic orders are tried wherever a moment survives, and the relaxation keeps the starting symmetry unless such an order lowers it. All this is at 0 K, for perfectly ordered crystals, without zero-point energy, spin–orbit coupling or a Hubbard U."}, "structure": {"cell": {"a": 6.404}, "sites": [["Pd", "8c", 0.25, 0.25, 0.25], ["Zr", "4a", 0, 0, 0], ["Al", "4b", 0.5, 0.5, 0.5]], "relaxed_in": "r²SCAN+rVV10", "starting_structure": "a calculated one from the Materials Project", "before_relaxation": {"space_group": "Fm-3m", "cell": {"a": 6.425}, "sites": [["Pd", "8c", 0.25, 0.25, 0.25], ["Zr", "4a", 0, 0, 0], ["Al", "4b", 0.5, 0.5, 0.5]]}}, "values": {"volume_Å3_per_atom": 16.41, "density_g_per_cm3": 8.37, "formation_energy_eV_per_atom": -0.823, "cohesive_energy_eV_per_atom": 5.48, "band_gap_eV": 0.0, "magnetic_order": "none"}, "notes_on_the_results": {"notes": ["Relaxed Pd₂ZrAl: space group Fm-3m, 4 atoms in the primitive cell, 16.41 Å³ per atom, 8.37 g/cm³", "Neighbours: Pd has 4 Zr at 2.77 Å, 4 Al at 2.77 Å and 6 Pd at 3.20 Å. Zr has 8 Pd at 2.77 Å and 6 Al at 3.20 Å. Al has 8 Pd at 2.77 Å and 6 Zr at 3.20 Å.", "Formation energy: −0.823 eV per atom, from fcc Pd (space group Fm-3m, ferromagnetic in r²SCAN+rVV10, unlike the real metal; the moments lower it by about 10 meV per atom), ω-Zr (space group P6/mmm, lower in r²SCAN+rVV10 than its usual form) and fcc Al (space group Fm-3m).", "Magnetism: no moments. No lower state came from starting with parallel or opposed spins.", "Band gap (r²SCAN+rVV10): none, so it is a metal. The density of states at the Fermi level, averaged over about 0.1 eV, is 0.64 per eV per atom."]}, "run_times": {"this_calculation": ["r²SCAN+rVV10 single point, 7 runs: from 3 s (4 atoms, 8×8×8 k-mesh, light settings) to 14 s (4 atoms, 8×8×8 k-mesh, spin-polarised, light settings) on 4 vCPUs, summing to 70 s.", "r²SCAN+rVV10 relaxation (4 atoms, 8×8×8 k-mesh, 5 steps): 12 s on 4 vCPUs (Intel Xeon).", "r²SCAN+rVV10 relaxation (4 atoms, 15×15×15 k-mesh, 4 steps): 4 s on 16 vCPUs (AMD EPYC).", "r²SCAN+rVV10 single point with band energies (4 atoms, 9×9×9 k-mesh, bands at 132 k-points): 17 s on 4 vCPUs (Intel Xeon).", "Together these used 7.7 vCPU-minutes."]}}